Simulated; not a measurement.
{"formula": "Li6MgBr8", "space_group": "Fm-3m", "property": "band gap", "method": {"name": "HSE06, without phonons or spin–orbit coupling, but for the values that name the coupling", "program": "dft", "known_error": "In our tests on ten ionic halides to which it gave 4 to 6 eV, HSE06 was 1.1 to 2.6 eV narrower than the measured band gap."}, "notes": ["The change that spin–orbit coupling makes to the gap is from HSE06 made self-consistent with it."], "structure": {"cell": {"a": 10.98}, "sites": [["Li", "24d", 0, 0.25, 0.25], ["Mg", "4a", 0, 0, 0], ["Br", "8c", 0.25, 0.25, 0.25], ["Br", "24e", 0.2433, 0, 0]], "relaxed_in": "r²SCAN", "starting_structure": "a calculated one from the Materials Project"}, "values": {"band_gap_eV": 5.96, "gap_type": "direct", "valence_top_at": "Γ", "conduction_bottom_at": "Γ", "least_direct_gap_eV": 5.96, "band_gap_with_spin_orbit_eV": 5.77, "least_direct_gap_with_spin_orbit_eV": 5.77}, "ground_state": {"method": "r²SCAN", "program": "dft", "energy_above_hull_meV_per_atom": 4, "band_gap_eV": 5.57, "magnetic_order": "none"}, "run_times": {"this_property": ["HSE06 single point with band energies (15 atoms, 16 k-points, bands at 3 k-points): 13 s on 16 vCPUs (AMD EPYC).", "r²SCAN+SOC single point with band energies (15 atoms, 16 k-points, with a search for the band edges over many further k-points): 8 s on 16 vCPUs (AMD EPYC).", "HSE06+SOC single point (15 atoms, 16 k-points): 30 s on 16 vCPUs (AMD EPYC).", "Together these used 14 vCPU-minutes."]}}